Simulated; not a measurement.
{"formula": "In2GaF5", "space_group": "I4mm", "property": "band gap", "method": {"name": "HSE06, without phonons or spin–orbit coupling, but for the values that name the coupling", "program": "dft", "known_error": "In our tests on 31 oxides and halides of Zn, Cd, Ga, In, Ge, Sn or Sb, HSE06's gap was nearly always narrower than the measured one, by 0.55 eV on average."}, "notes": ["Coordinates of k are in the reciprocal axes of the conventional cell."], "caution": "The crystal's structure or ground state is in some doubt; see the notes after the results.", "structure": {"cell": {"a": 5.852, "c": 8.836}, "sites": [["In", "4b", 0, 0.5, 0], ["Ga", "2a", 0, 0, 0.2232], ["F", "2a", 0, 0, 0.4259], ["F", "8c", 0.2166, 0.2166, 0.1638]], "relaxed_in": "r²SCAN+rVV10", "starting_structure": "a calculated one from the Alexandria database"}, "values": {"band_gap_eV": 3.35, "gap_type": "indirect", "valence_top_at": "zone-boundary point k = (0, 0, 1)", "conduction_bottom_at": "zone-boundary point k = (0.5, 0.5, 0)", "least_direct_gap_eV": 3.5, "least_direct_gap_at": "zone-boundary point k = (0, 0, 1)", "band_gap_with_spin_orbit_eV": 3.34}, "ground_state": {"method": "r²SCAN+rVV10", "program": "dft", "energy_above_hull_meV_per_atom": 122, "band_gap_eV": 2.73, "magnetic_order": "none"}, "notes_on_the_results": {"notes": ["The gap with spin–orbit coupling is HSE06's, less the 0.01 eV that the coupling takes from the gap in r²SCAN on this structure.", "The remaining notes are on the crystal's structure and ground state.", "Another structure of this formula, one from Alexandria in space group C2/c, lies 86 meV per atom below the crystal."]}, "run_times": {"this_property": ["HSE06 single point with band energies (8 atoms, 75 k-points, bands at 5 k-points): 18 s on 16 vCPUs (AMD EPYC).", "r²SCAN single point, 2 runs (8 atoms): 6 s (75 k-points) and 9 s (245 k-points) on 4 vCPUs (AMD EPYC).", "r²SCAN single point with band energies, 3 runs (8 atoms, 75 k-points): from 7 s (bands at 6 k-points) to 12 s (bands at 61 k-points) on 4 vCPUs (AMD EPYC), summing to 28 s.", "r²SCAN+SOC single point with band energies (8 atoms, 75 k-points, with a search for the band edges over many further k-points): 16 s on 16 vCPUs (AMD EPYC).", "Together these used 12 vCPU-minutes.", "Of these, the runs added for a study of the band edges with spin–orbit coupling (methods run: r²SCAN, r²SCAN+SOC) used 7.1 vCPU-minutes.", "A calculation may also rest on runs that weren't added for it."]}}